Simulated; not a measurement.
{"step": "AlHF2* → AlF2* + H*", "face": "Ru(0001)", "about": "Part of a network of reactions for the thermal atomic layer deposition of Ru on itself. The slab was cut from the crystal at rev-vdW-DF2's lattice (a = 2.711, c = 4.276 Å), and is 6.4 Å thick, with its lowest 50% of atoms held. In rev-vdW-DF2's tests of this slab with Cl, CO and an adatom, a finer k-mesh than the energies' moved an energy of adsorption by up to 0.01 eV (0.5%), a wider cell (where the site was the same) by 0.01 eV (0.6%), and more held layers by 0.07 eV (3.3%), where the percentages are of those energies' mean size.", "method": "Plane-wave PAW DFT in our DFT code. rev-vdW-DF2 made the structures and vibrations, from starts that learned potentials proposed, and r²SCAN+rVV10, optB88-vdW and RPBE are single points on those structures. optB88-vdW is close kin to rev-vdW-DF2, so their agreement shows little, and RPBE has no dispersion, so it binds large fragments too weakly. A star marks what is adsorbed. Each fragment is alone in its cell on a clean face, where a film that grows is crowded and rough. Energies are electronic, with no zero-point energy unless they say so. The slab is Ru64, with its lowest 32 atoms held, in a cell of 1.02 nm² by 22.5 Å, with a dipole correction. Its k-mesh is 2×2 shifted for structures and 3×3 shifted for energies, which are extrapolated from a Gaussian smearing of 0.2 eV. Each energy had a search for lower electronic states. rev-vdW-DF2's also tested for a magnet, and the other methods have spin only where it found one. Wavenumbers are with the slab held still, so by the reduced mass the stretch of a bond to one of its atoms is too low, by up to about half where that atom is much the lighter. Reactants and products are each at their lowest found, and apart, from runs that aren't among those timed here. Free molecules and solids were relaxed in rev-vdW-DF2 too, in cells and meshes of their own, and each method has one cutoff for them and the slab. Atoms count as bonded within 1.22 times the sum of their covalent radii plus 0.1 Å, and hollows of different stacking aren't told apart.", "search": "The learned potential PET-MAD began 18 scans and 40 guesses with the bonds half made, and refined the lowest, which it also tried at 24 other places. Another learned potential climbed from 32 copies of the lowest tops. DFT tried 2 of the lowest paths, and a lower one may exist. Moves between sites and conformers are taken to be faster than the step. One calculator jumped between all these structures, which is the likely cause of any warning on its trajectory's energy.", "known_errors": ["Against 15 barriers of small molecules on Ru, Rh, Ir and NiAl, derived from measurements (three are those of functionals that match molecular beams, one of them RPBE), the mean absolute error was 0.41 eV (46% of the mean size) in rev-vdW-DF2, 0.50 (55%) in r²SCAN+rVV10, 0.35 (39%) in optB88-vdW and 0.16 (18%) in RPBE. On average rev-vdW-DF2 put the 7 from the gas 0.56 eV (77%) too low, the 5 splittings on the surface 0.29 eV (31%) too low and the 3 recombinations 0.28 eV (22%) too high. In rev-vdW-DF2, 29 differences between them of over 0.2 eV (0.87 on average) were 58% off, and 86% had the right sign. So rev-vdW-DF2 missed our pass mark (0.2 eV and 25%, with differences under 50% off and 85% right in sign). RPBE met it. Trends between faces are barely tested. No measured case had a halogen, a precursor or a large ligand, or was on Mo or a silicide.", "In all 26 whole reactions that were checked against tabulated enthalpies (of metal halides, carbonyls and RuO₄), all four methods put the way from the gaseous precursor to the film too far uphill, by a mean 1.6 to 1.9 eV a molecule (47% to 57% of the mean size). Their spread doesn't show this error, and how it's shared among the steps is unknown.", "A random 162 steps were searched again on PET-MAD alone, about three times as hard and from another seed. In rev-vdW-DF2 its top was over 0.1 eV lower (about 14% of a typical barrier) in 24, and that much higher in 11. Only 10 of the lower ones were converged saddles that lead to the products, and those were at most 0.5 eV lower.", "As a test of the program alone, VASP made r²SCAN+rVV10 single points on the same structures for 1099 steps of smaller fragments without spin. Its barriers differed from our DFT code's by a mean 0.004 eV (0.6% of their mean size), and by at most 0.03."], "outcome": "The top is a saddle that was converged on DFT's forces, with a negative curvature along its mode. DFT relaxations from its two sides gave the structures before and after it. Those could stop at 0.05 eV/Å, so either may be a shelf and no true minimum.", "top_above_the_reactants_eV": {"rev-vdW-DF2": 0.06, "r²SCAN+rVV10": 0.07, "optB88-vdW": 0.08, "RPBE": 0.07, "range": "0.02 eV, of values near zero (0.02 eV without RPBE)"}, "top_above_the_free_molecule_eV": {"rev-vdW-DF2": -2.35, "r²SCAN+rVV10": -2.8, "optB88-vdW": -2.27, "RPBE": -1.71, "range": "1.09 eV, 48% of their mean size (0.53 eV without RPBE)", "signs": "agree"}, "reaction_energy_eV": {"rev-vdW-DF2": -0.01, "r²SCAN+rVV10": 0.04, "optB88-vdW": 0.03, "RPBE": 0.01, "range": "0.05 eV, of values near zero (0.05 eV without RPBE)", "signs": "too near zero to tell"}, "rates": {"about": "By transition-state theory, at kT/h over the highest in free energy of the top and the two sides, with no tunnelling, diffusion or count of equivalent paths. Where two fragments meet, a constant is per site, and is to be multiplied by both coverages. The adsorbate's atoms vibrate harmonically on a rigid slab, with imaginary modes and those under 50 cm⁻¹ raised to that, which understates the entropy of what is loosely bound.", "°C": [200, 300, 400], "forward": {"rev-vdW-DF2_zero_point_change_to_the_top_eV": -0.06, "rev-vdW-DF2_prefactor_over_the_top_at_300_°C_per_s": "1.8e+13", "log10_rate_constant_per_s": {"rev-vdW-DF2": [13.0, 13.1, 13.1], "r²SCAN+rVV10": [13.0, 13.1, 13.1], "optB88-vdW": [13.0, 13.1, 13.1], "RPBE": [13.0, 13.1, 13.1], "range": [0.0, 0.0, 0.0], "range_without_RPBE": [0.0, 0.0, 0.0]}}, "backward": {"rev-vdW-DF2_zero_point_change_to_the_top_eV": -0.04, "rev-vdW-DF2_prefactor_over_the_top_at_300_°C_per_s": "1.1e+13", "log10_rate_constant_per_s": {"rev-vdW-DF2": [12.5, 12.6, 12.7], "r²SCAN+rVV10": [13.0, 13.1, 13.1], "optB88-vdW": [12.9, 13.0, 13.0], "RPBE": [12.7, 12.8, 12.9], "range": [0.5, 0.5, 0.4], "range_without_RPBE": [0.5, 0.5, 0.4]}}, "from_the_gas": {"about": "Of an ideal gas that is trapped at every collision, and then either leaves or takes this step, on 15 sites a nm².", "collisions_per_site_and_s_at_10_Pa": [9900.0, 9000.0, 8300.0], "log10_chance_per_collision": {"rev-vdW-DF2": [0.0, 0.0, 0.0], "r²SCAN+rVV10": [0.0, 0.0, 0.0], "optB88-vdW": [0.0, 0.0, 0.0], "RPBE": [0.0, 0.0, 0.0], "range": [0.0, 0.0, 0.0], "range_without_RPBE": [0.0, 0.0, 0.0]}}}, "in_rev-vdW-DF2": {"apart": {"AlHF2*": "Al to 3 Ru; F to 1 Ru; H to 1 Ru", "AlF2*": "Al to 3 Ru; F to 1 Ru", "H*": "H to 3 Ru"}, "along_the_path": {"before": {"eV_against_the_top_on_the_structures_mesh": -0.06, "parting_Al1–H4_Å": 1.92, "bonded": "Al to 3 Ru; F to 1 Ru; H to 1 Ru"}, "top": {"eV_against_the_top_on_the_structures_mesh": 0.0, "parting_Al1–H4_Å": 2.33, "bonded": "Al to 3 Ru; F to 1 Ru; H to 1 Ru"}, "after": {"eV_against_the_top_on_the_structures_mesh": -0.04, "parting_Al1–H4_Å": 2.86, "bonded": "Al to 3 Ru; F to 1 Ru; H to 3 Ru"}}, "at_the_top": {"bonds_to_the_slab_Å": {"Al1–Ru(s)": [2.52, 2.62, 2.87], "F2–Ru(s)": [2.3], "H4–Ru(s)": [1.7]}, "own_bonds_Å": {"Al1–F2": 1.74, "Al1–F3": 1.66}, "bader_charge_e": 0.25, "bader_charges_e": {"Al1": 2.2, "F2": -0.84, "F3": -0.87, "H4": -0.24}, "work_function_eV": {"clean": 5.3, "with_it": 5.89}, "d_band_centre_of_the_bonded_atoms_when_clean_eV": -1.46, "largest_move_of_a_slab_atom_Å": 0.06, "wavenumbers_cm-1": "387i 70 74 103 138 170 202 220 304 606 825 1624", "structure_Å": "Al1 0.00 0.00 2.13; F2 -1.49 -0.89 2.32; F3 0.69 0.36 3.60; H4 -1.17 1.87 1.39; Ru(s) 1.13 -1.04 0.01; Ru(s) -0.27 1.37 0.04; Ru(s) -1.65 -1.04 0.02"}}, "notes": ["No barrier was sought between the gas and its adsorbed state."], "run_times": ["a search for a fragment's poses with the learned potential PET-MAD (68 atoms): 376 s on 16 vCPUs (Intel Xeon).", "a search for a step's saddles with the learned potential PET-MAD (68 atoms): 950 s on 16 vCPUs (Intel Xeon).", "rev-vdW-DF2 search for a saddle and its ends in our DFT code, with the learned potential PET-MAD choosing the steps, 2 runs (68 atoms): 176 to 226 s each on 16 vCPUs (AMD EPYC, Intel Xeon).", "rev-vdW-DF2 relaxation of a slab in our DFT code (64 atoms): 29 s on 16 vCPUs (AMD EPYC).", "rev-vdW-DF2 single point on a slab in our DFT code, with a search for lower electronic states, 3 runs (64 to 68 atoms): 16 to 396 s each on 16 vCPUs (AMD EPYC, Intel Xeon).", "r²SCAN+rVV10 single point on a slab in our DFT code, with a search for lower electronic states, 2 runs (64 to 68 atoms): 130 to 474 s each on 16 vCPUs (AMD EPYC, Intel Xeon).", "optB88-vdW single point on a slab in our DFT code, with a search for lower electronic states, 2 runs (64 to 68 atoms): 32 to 114 s each on 16 vCPUs (AMD EPYC, Intel Xeon).", "RPBE single point on a slab in our DFT code, with a search for lower electronic states, 2 runs (64 to 68 atoms): 24 to 33 s each on 16 vCPUs (AMD EPYC).", "searches for saddles and their ends with a learned potential, and not DFT (68 atoms): 16 s on one shared H100.", "rev-vdW-DF2 force constants of an adsorbate by finite differences in our DFT code (68 atoms): 412 s on 16 vCPUs (Intel Xeon)."]}